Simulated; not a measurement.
{"formula": "LiPb2PdO6", "space_group": "P2_1/c", "property": "band gap", "method": {"name": "HSE06, without phonons or spin–orbit coupling, but for the values that name the coupling", "program": "dft", "known_error": "In our tests HSE06 closed several narrow gaps, of up to 0.3 eV, and an optical one of 0.75 eV. A zero can also be false where the real crystal has a lower symmetry."}, "notes": ["The calculation keeps the crystal's symmetry, so it could miss a gap that needs orbitals or charges to order, or atoms to pair."], "values": {"band_gap_eV": 0.0, "band_gap_with_spin_orbit_eV": 0.0}, "structure": {"cell": {"a": 5.353, "b": 5.536, "c": 9.498, "beta": 122.56}, "sites": [["Li", "2a", 0, 0, 0], ["Pb", "4e", 0.2124, 0.0575, 0.7414], ["Pd", "2d", 0.5, 0, 0.5], ["O", "4e", 0.1478, 0.1988, 0.4396], ["O", "4e", 0.2294, 0.7149, 0.4209], ["O", "4e", 0.4021, 0.0664, 0.2688]], "relaxed_in": "r²SCAN", "starting_structure": "a calculated one from the Alexandria database"}, "ground_state": {"method": "r²SCAN", "program": "dft", "energy_above_hull_meV_per_atom": 37, "band_gap_eV": 0.0, "band_gap_with_spin_orbit_eV": 0.0, "magnetic_order": "none"}, "notes_on_the_results": {"notes": ["When HSE06 is made self-consistent with spin–orbit coupling, there is still no gap."]}, "run_times": {"this_property": ["HSE06 single point with band energies (20 atoms, 75 k-points, bands at 11 k-points): 58 s on 16 vCPUs (Intel Xeon).", "HSE06 single point (20 atoms, 75 k-points): 47 s on 16 vCPUs (Intel Xeon).", "r²SCAN+SOC single point with band energies (20 atoms, 120 k-points, with a search for the band edges over many further k-points): 55 s on 16 vCPUs (Intel Xeon).", "HSE06+SOC single point with band energies (20 atoms, 75 k-points, bands at 3 k-points): 8.2 min on 32 vCPUs (Intel Xeon).", "Together these used 5.1 vCPU-hours."]}}